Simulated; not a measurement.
{"formula": "Ge", "space_group": "Fd-3m", "property": "Seebeck coefficient against doping and temperature", "of": {"carriers": "electrons"}, "method": {"name": "Boltzmann equation at a constant relaxation time, on HSE06's bands with spin–orbit coupling, as our own script fitted them to its levels and r²SCAN's", "program": "The DFT code and BoltzTraP2 26.3.1", "known_error": "In our tests on 16 doped crystals with gaps under 1 eV in r²SCAN, it missed 66 measured coefficients by 20 μV/K in the median, and nine in ten by under 70."}, "notes": ["BoltzTraP2 interpolated the bands from 234 k-points that symmetry leaves distinct, and misses further points near the edges by about 3 meV.", "Each mass is that of one parabolic band with as many electrons and the same conductivity or Seebeck coefficient. Those are of the electrons alone, and count the undoped crystal's own among them.", "While one sign of carrier conducts, the coefficient depends on how the relaxation time changes with energy, and not on its length. The second set of values has scattering in proportion to the density of states, which in doped crystals missed measurements by more, nearly always falling short, and sometimes had the wrong sign.", "Doping only moves the Fermi level in the static crystal's bands, which is crude at 10²¹ per cm³. Phonon drag and polarons are left out, and whether the crystal can be so doped or so heated isn't calculated."], "caution": "Some of these results are doubtful; see the notes after them.", "structure": {"origin_choice": 2, "cell": {"a": 5.673}, "sites": [["Ge", "8a", 0.125, 0.125, 0.125]], "relaxed_in": "r²SCAN", "starting_structure": "a measured one from the Crystallography Open Database"}, "values": {"net_doping_per_cm3": [1e+18, 1e+19, 1e+20, 1e+21], "seebeck_coefficient_microvolt_per_K": {"300 K": [-421, -229, -77, -32], "600 K": [-513, -318, -143, -64], "900 K": [-435, -380, -201, -94]}, "seebeck_coefficient_with_scattering_by_density_of_states_microvolt_per_K": {"300 K": [-371, -184, -48, -5], "600 K": [-457, -263, -88, -5], "900 K": [-362, -308, -124, -12]}, "conductivity_over_relaxation_time_1e18_per_ohm_m_s": {"300 K": [0.23, 2.3, 21, 150], "600 K": [0.22, 2.1, 20, 150], "900 K": [0.29, 2.0, 19, 140]}, "undoped_seebeck_coefficient_microvolt_per_K": {"600 K": -312, "900 K": -218}, "undoped_seebeck_coefficient_with_scattering_by_density_of_states_microvolt_per_K": {"600 K": -217, "900 K": -159}, "undoped_conductivity_over_relaxation_time_1e18_per_ohm_m_s": {"600 K": 0.01, "900 K": 0.18}, "undoped_carriers_of_each_sign_per_cm3": {"600 K": 3.2e+16, "900 K": 6.2e+17}, "fermi_level_above_the_conduction_band_bottom_eV": {"300 K": [-0.06, 0.01, 0.13, 0.44], "600 K": [-0.18, -0.05, 0.11, 0.43], "900 K": [-0.3, -0.14, 0.07, 0.4]}, "conductivity_mass_in_electron_masses": {"300 K": [0.12, 0.13, 0.13, 0.19], "600 K": [0.13, 0.13, 0.14, 0.19], "900 K": [0.14, 0.14, 0.15, 0.2]}, "seebeck_mass_in_electron_masses": {"300 K": [0.57, 0.57, 0.57, 1.1], "600 K": [0.58, 0.59, 0.61, 1.1], "900 K": [0.65, 0.65, 0.7, 1.1]}, "highest_power_factor_over_relaxation_time_1e10_W_per_m_K2_s": {"300 K": 16, "600 K": 60, "900 K": 120}, "doping_at_that_power_factor_per_cm3": {"300 K": 9e+20, "600 K": 1e+21, "900 K": 1e+21}, "seebeck_coefficient_at_that_power_factor_microvolt_per_K": {"300 K": -35, "600 K": -64, "900 K": -94}, "with_a_coefficient_of_at_least_100_microvolt_per_K": {"highest_power_factor_over_relaxation_time_1e10_W_per_m_K2_s": {"300 K": 14, "600 K": 45, "900 K": 120}, "doping_at_that_power_factor_per_cm3": {"300 K": 4e+19, "600 K": 2e+20, "900 K": 8e+20}, "seebeck_coefficient_at_that_power_factor_microvolt_per_K": {"300 K": -135, "600 K": -101, "900 K": -100}}, "gap_of_these_bands_eV": 0.69}, "ground_state": {"method": "r²SCAN", "program": "dft", "energy_above_hull_meV_per_atom": 0, "magnetic_order": "none"}, "notes_on_the_results": {"notes": ["The bands are r²SCAN's, corrected by a fit to HSE06's own levels at 58 k-points. Near the edges the fit misses a point that is left out of it by about 7 meV, on average.", "The bands have a gap of 0.69 eV, against a gap of 0.28 eV in r²SCAN with spin–orbit coupling.", "Within 0.3 eV of their bottom, the conduction bands have minima at L (4 valleys), at Γ (one valley, 0.01 eV higher) and at a point near k = (0.8, 0, 0) (6 valleys, 0.28 eV higher). Here k is in the reciprocal axes of the conventional cell. Valleys with a barrier of under 15 meV between them count as one.", "The undoped crystal's own electrons and holes change the coefficient by 10 μV/K or more up to 10¹⁸ per cm³ at 900 K, and the second set's often at heavier doping and lower temperature too. Those values hang on the gap, and on giving electrons and holes the same relaxation time.", "The undoped values hang on the gap, and the coefficient above all on the assumption that electrons and holes have the same relaxation time. At 600 K they hold only for a perfect crystal, since a real one's defects can outnumber so few carriers. At 300 K the gap is too wide for the sums to give them.", "The highest power factor is sought among the dopings of 10¹⁷ to 10²¹ per cm³ that give the coefficient the carriers' own sign, and leave the Fermi level within 0.5 eV of the gap. At 600 and 900 K it is still rising at one of those limits. At 300, 600 and 900 K its coefficient is under 100 μV/K in size, so the carriers' own conduction of heat would leave a poor thermoelectric.", "The remaining notes are on the crystal's structure and ground state.", "In r²SCAN, a gap as narrow as this crystal's is often half the real one, or less."]}, "run_times": {"this_property": ["r²SCAN+SOC single point with band energies, 8 runs (2 atoms, 7×7×7 k-mesh): from 3 s (bands at 4 k-points) to 11 s (bands at 98 k-points) on 4 vCPUs, summing to 50 s.", "Gaussian-process model of a hybrid's correction to the bands, 3 runs: 1 s each on 4 vCPUs (AMD EPYC), summing to 3 s.", "HSE06+SOC single point with band energies, 2 runs (2 atoms, 5×5×5 k-mesh, light settings): 96 s (bands at 20 k-points) and 2.9 min (bands at 28 k-points) on 16 vCPUs (AMD EPYC).", "BoltzTraP2, band interpolation and Boltzmann transport (2 atoms, 5 bands, 234 irreducible k-points): 20 s on 4 vCPUs (AMD EPYC).", "BoltzTraP2, band interpolation and search for valleys (2 atoms, 5 bands, 234 irreducible k-points): 24 s on 4 vCPUs (AMD EPYC).", "Together these used 78 vCPU-minutes."]}}